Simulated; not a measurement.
{"pair": "Y–Pb", "atomic_numbers": [39, 82], "series": ["Short-range repulsion between Y and another atom", "Short-range repulsion between Pb and another atom"], "about": "The energy of two neutral atoms as they're pushed together, over that of the separate atoms in the same method. It sets how an ion scatters and slows in plasma etching, sputtering and implantation. Each value is that of the lowest electronic state found with the nuclei at rest. A real collision can be too fast to stay in that state, and can eject electrons, and in a solid the neighbours change the last few eV.", "method": "All-electron calculations in PySCF, spin-unrestricted, with scalar relativity (spin-free X2C), Gaussian nuclei, density fitting and no spin–orbit coupling. The basis is Dyall's uncontracted all-electron triple-zeta one, to which we added even-tempered diffuse functions, and d and f functions in its gaps. It has no counterpoise correction. Of the functionals, r²SCAN is the main one, and only ωB97M-V has a term for dispersion.", "search": "At each distance r²SCAN searched the spins and the numbers of filled σ, π, δ and φ orbitals, in the like double-zeta basis, with real orbitals and the symmetry C2v. It moved one electron at a time, tried the neighbouring distances' configurations and orbitals, and tried opposite spins on the two atoms. The other methods ranked up to twelve of its configurations within 2 eV of its lowest, in that basis. Its own lowest few and each of theirs were then run in the triple-zeta basis, where each method gives its lowest. They all start from r²SCAN's orbitals, so they can miss a state that it puts higher or lacks, as where Hartree–Fock would part the two spins further, or slide into another of the same symmetry. No solution's stability was tested, so one may be a saddle point, and too high. For each free atom, up to eight within 2 eV were run in every method. A d-block atom was also run from every high-spin filling of its s and d orbitals, and of their hybrids. Under about 100 eV, Hartree–Fock then made a like search of its own for the pair, and gives the lower of its two results. MP2 and CCSD(T) weren't run on that search's states.", "correlated_methods": "CCSD(T) is unrestricted MP2 in the triple-zeta basis, plus the difference between CCSD(T) and MP2 in the double-zeta one, without its highest empty orbitals. For the pair it's the lowest over the configurations that are lowest in r²SCAN, ωB97M-V or MP2. A run with an amplitude over 0.6 has broken down, and isn't counted, for the pair or for an atom. CCSD(T) also needs the same Hartree–Fock determinant in both bases. So under 100 eV it isn't given where a jump in the difference between their MP2 correlation energies suggests otherwise, as at about 0.2% of points. MP2 and CCSD(T) correlate the outer 31 of the 121 electrons, and are given only at distances where a gap still lies between those and the rest. In MP2 tests of four heavy pairs that freeze shallow shells, that raised the repulsion by up to 4% at 20 to 110 eV, and by up to 16% at a few eV.", "formulas": "ZBL, Kr–C and Molière aren't calculations of this pair. They're the general screened Coulomb formulas that simulators of sputtering and implantation use, with the last two on Firsov's screening length, as in SDTrimSP's manual (Mutzke et al., report IPP 2019-02).", "numerical_checks": "A sample of 89 pairs was searched again, about twice as widely. Atoms with open d shells are the hardest to search, and there is one such atom in 39 of those pairs, and two in 14. Of the sample's 1845 distances, the second search was over 0.05 eV lower at 5 (at worst by 0.08 eV, for Mg–La at 2.2 Å, or 4% of its energy of 2.11 eV), and the first at 4 (at worst by 0.12 eV, for Br–Zr at 2 Å, or 7.1% of its energy of -1.67 eV). At 24 test geometries of 12 pairs, a much finer grid, exact integrals on the same density, and dropping fewer nearly dependent functions each moved r²SCAN's repulsion by at most 0.004 eV, and at most 0.7%.", "lab_check": "This sort of pair hasn't been checked against measurements, which we have only for pairs of noble gases. Pairs of noble gases missed our check against 26 curves of 14 pairs, which were fitted to the scattering of fast beams between 1954 and 1974, and mostly come from one review (Leonas, Sov. Phys. Usp. 15, 266 (1973)). At the middles of those curves, from 0.4 to 78 eV, r²SCAN's closest approach is off by a mean 5.4% (the mark was 5%, the signed mean is +3.7% and the worst 13%), CCSD(T)'s by 5.4% and the ZBL formula's by 9.7%. In its changes between pairs, of a mean 0.61 Å, r²SCAN is off by 21% (the mark was a third), with the right sign in 219 of the 222 over 0.1 Å.", "doubts": ["All the methods lack spin–orbit coupling, which is strong in Pb. In rough tests of six pairs with W, Pt, Pb or Bi (smeared r²SCAN without spin, in the double-zeta basis), it raised the repulsion by 8 to 48% at 2 to 5 eV, and moved it by up to 5% near 35 eV, and by at most 0.6% over 200 eV. So the last few eV are probably too low, and the free atom's spin needn't be the real one's."], "free_atoms_in_r²SCAN": {"Y": {"spin": 1, "highest_filled_level_eV": -3.2}, "Pb": {"spin": 2, "highest_filled_level_eV": -4.2}}, "energies_eV": [{"distance_Å": 0.35, "r²SCAN": 10783.1, "LDA": 10756.0, "PBE0": 10776.9, "ωB97M-V": 10782.9, "Hartree–Fock": 10803.4, "MP2": 10790.0, "CCSD(T)": 10793.6, "ZBL": 11601.9, "Kr–C": 10314.2, "Molière": 11858.9}, {"distance_Å": 0.4, "r²SCAN": 7436.6, "LDA": 7414.0, "PBE0": 7431.4, "ωB97M-V": 7436.6, "Hartree–Fock": 7452.6, "ZBL": 7965.0, "Kr–C": 7004.7, "Molière": 8425.8}, {"distance_Å": 0.45, "r²SCAN": 5213.4, "LDA": 5195.5, "PBE0": 5208.8, "ωB97M-V": 5213.5, "Hartree–Fock": 5223.7, "ZBL": 5623.9, "Kr–C": 4887.6, "Molière": 6111.0}, {"distance_Å": 0.5, "r²SCAN": 3728.5, "LDA": 3714.3, "PBE0": 3725.4, "ωB97M-V": 3728.9, "Hartree–Fock": 3737.5, "MP2": 3730.0, "CCSD(T)": 3731.7, "ZBL": 4062.0, "Kr–C": 3487.4, "Molière": 4499.7}, {"distance_Å": 0.6, "r²SCAN": 2053.2, "LDA": 2042.3, "PBE0": 2050.8, "ωB97M-V": 2053.4, "Hartree–Fock": 2060.7, "MP2": 2053.9, "CCSD(T)": 2055.3, "ZBL": 2233.7, "Kr–C": 1872.1, "Molière": 2519.7}, {"distance_Å": 0.7, "r²SCAN": 1210.6, "LDA": 1201.8, "PBE0": 1208.9, "ωB97M-V": 1210.9, "Hartree–Fock": 1218.1, "MP2": 1212.0, "CCSD(T)": 1213.2, "ZBL": 1294.9, "Kr–C": 1059.8, "Molière": 1454.2}, {"distance_Å": 0.8, "r²SCAN": 732.1, "LDA": 725.1, "PBE0": 730.9, "ωB97M-V": 732.5, "Hartree–Fock": 738.7, "MP2": 733.3, "CCSD(T)": 734.5, "ZBL": 780.9, "Kr–C": 623.1, "Molière": 857.3}, {"distance_Å": 0.9, "r²SCAN": 452.1, "LDA": 446.7, "PBE0": 451.2, "ωB97M-V": 452.5, "Hartree–Fock": 457.5, "MP2": 452.8, "CCSD(T)": 453.9, "ZBL": 486.0, "Kr–C": 376.4, "Molière": 513.5}, {"distance_Å": 1.0, "r²SCAN": 287.7, "LDA": 283.4, "PBE0": 287.1, "ωB97M-V": 288.1, "Hartree–Fock": 292.4, "MP2": 288.1, "CCSD(T)": 289.1, "ZBL": 310.5, "Kr–C": 232.0, "Molière": 311.4}, {"distance_Å": 1.1, "r²SCAN": 188.7, "LDA": 185.1, "PBE0": 188.2, "ωB97M-V": 189.0, "Hartree–Fock": 193.0, "MP2": 188.8, "CCSD(T)": 189.9, "ZBL": 203.1, "Kr–C": 145.1, "Molière": 190.8}, {"distance_Å": 1.2, "r²SCAN": 126.6, "LDA": 123.5, "PBE0": 126.2, "ωB97M-V": 126.9, "Hartree–Fock": 130.7, "MP2": 126.6, "CCSD(T)": 127.7, "ZBL": 135.6, "Kr–C": 91.81, "Molière": 117.9}, {"distance_Å": 1.3, "r²SCAN": 86.2, "LDA": 83.46, "PBE0": 85.91, "ωB97M-V": 86.55, "Hartree–Fock": 90.2, "MP2": 86.18, "CCSD(T)": 87.25, "ZBL": 92.28, "Kr–C": 58.6, "Molière": 73.32}, {"distance_Å": 1.4, "r²SCAN": 59.16, "LDA": 56.75, "PBE0": 58.97, "ωB97M-V": 59.52, "Hartree–Fock": 63.03, "MP2": 59.12, "CCSD(T)": 60.13, "ZBL": 63.88, "Kr–C": 37.67, "Molière": 45.88}, {"distance_Å": 1.5, "r²SCAN": 40.62, "LDA": 38.21, "PBE0": 40.43, "ωB97M-V": 40.91, "Hartree–Fock": 44.06, "MP2": 40.32, "CCSD(T)": 41.25, "ZBL": 44.92, "Kr–C": 24.36, "Molière": 28.86}, {"distance_Å": 1.6, "r²SCAN": 27.58, "LDA": 25.43, "PBE0": 27.46, "ωB97M-V": 27.89, "Hartree–Fock": 30.84, "MP2": 27.31, "CCSD(T)": 28.16, "ZBL": 32.03, "Kr–C": 15.83, "Molière": 18.23}, {"distance_Å": 1.8, "r²SCAN": 12.19, "LDA": 10.45, "PBE0": 12.15, "ωB97M-V": 12.51, "Hartree–Fock": 15.05, "MP2": 11.96, "CCSD(T)": 12.65, "ZBL": 16.87, "Kr–C": 6.766, "Molière": 7.361}, {"distance_Å": 2.0, "r²SCAN": 4.678, "LDA": 3.276, "PBE0": 4.71, "ωB97M-V": 5.047, "Hartree–Fock": 7.236, "MP2": 4.517, "CCSD(T)": 5.062, "ZBL": 9.241, "Kr–C": 2.93, "Molière": 3.009}, {"distance_Å": 2.2, "r²SCAN": 1.063, "LDA": -0.092, "PBE0": 1.155, "ωB97M-V": 1.515, "Hartree–Fock": 3.458, "MP2": 1.05, "CCSD(T)": 1.42, "ZBL": 5.211, "Kr–C": 1.282, "Molière": 1.242}, {"distance_Å": 2.4, "r²SCAN": -0.612, "LDA": -1.68, "PBE0": -0.557, "ωB97M-V": -0.193, "Hartree–Fock": 0.884, "MP2": -0.186, "CCSD(T)": -0.308, "ZBL": 3.003, "Kr–C": 0.565, "Molière": 0.517}, {"distance_Å": 2.6, "r²SCAN": -1.517, "LDA": -2.476, "PBE0": -1.443, "ωB97M-V": -1.173, "Hartree–Fock": -0.499, "MP2": -1.273, "CCSD(T)": -1.294, "ZBL": 1.759, "Kr–C": 0.251, "Molière": 0.217}], "closest_approach": {"about": "The turning point of a head-on collision with that energy in the centre-of-mass frame, by interpolating each method's energies.", "values": [{"energy_eV": 1, "distance_Å": {"r²SCAN": 2.205, "LDA": 2.117, "PBE0": 2.213, "ωB97M-V": 2.248, "Hartree–Fock": 2.388, "MP2": 2.205, "CCSD(T)": 2.238, "ZBL": 2.816, "Kr–C": 2.26, "Molière": 2.249}, "formulas'_errors_in_%_of_r²SCAN's_distance": {"ZBL": 27.7, "Kr–C": 2.5, "Molière": 2.0}, "of_the_methods_but_Hartree–Fock": {"spread_in_%_of_r²SCAN's_distance": 5.9, "against_ZBL": "all stop the atoms closer together"}}, {"energy_eV": 3, "distance_Å": {"r²SCAN": 2.075, "LDA": 2.012, "PBE0": 2.078, "ωB97M-V": 2.098, "Hartree–Fock": 2.23, "MP2": 2.067, "CCSD(T)": 2.095, "ZBL": 2.4, "Kr–C": 1.994, "Molière": 2.001}, "formulas'_errors_in_%_of_r²SCAN's_distance": {"ZBL": 15.7, "Kr–C": -3.9, "Molière": -3.6}, "of_the_methods_but_Hartree–Fock": {"spread_in_%_of_r²SCAN's_distance": 4.1, "against_ZBL": "all stop the atoms closer together"}}, {"energy_eV": 10, "distance_Å": {"r²SCAN": 1.845, "LDA": 1.809, "PBE0": 1.845, "ωB97M-V": 1.853, "Hartree–Fock": 1.912, "MP2": 1.84, "CCSD(T)": 1.855, "ZBL": 1.973, "Kr–C": 1.708, "Molière": 1.732}, "formulas'_errors_in_%_of_r²SCAN's_distance": {"ZBL": 6.9, "Kr–C": -7.4, "Molière": -6.1}, "of_the_methods_but_Hartree–Fock": {"spread_in_%_of_r²SCAN's_distance": 2.5, "against_ZBL": "all stop the atoms closer together"}}, {"energy_eV": 30, "distance_Å": {"r²SCAN": 1.579, "LDA": 1.56, "PBE0": 1.577, "ωB97M-V": 1.581, "Hartree–Fock": 1.608, "MP2": 1.576, "CCSD(T)": 1.584, "ZBL": 1.62, "Kr–C": 1.452, "Molière": 1.492}, "formulas'_errors_in_%_of_r²SCAN's_distance": {"ZBL": 2.6, "Kr–C": -8.0, "Molière": -5.5}, "of_the_methods_but_Hartree–Fock": {"spread_in_%_of_r²SCAN's_distance": 1.5, "against_ZBL": "all stop the atoms closer together"}}, {"energy_eV": 100, "distance_Å": {"r²SCAN": 1.261, "LDA": 1.254, "PBE0": 1.26, "ωB97M-V": 1.262, "Hartree–Fock": 1.272, "MP2": 1.261, "CCSD(T)": 1.264, "ZBL": 1.279, "Kr–C": 1.181, "Molière": 1.234}, "formulas'_errors_in_%_of_r²SCAN's_distance": {"ZBL": 1.4, "Kr–C": -6.3, "Molière": -2.1}, "of_the_methods_but_Hartree–Fock": {"spread_in_%_of_r²SCAN's_distance": 0.8, "against_ZBL": "all stop the atoms closer together"}}, {"energy_eV": 300, "distance_Å": {"r²SCAN": 0.99, "LDA": 0.987, "PBE0": 0.99, "ωB97M-V": 0.991, "Hartree–Fock": 0.994, "MP2": 0.991, "CCSD(T)": 0.992, "ZBL": 1.008, "Kr–C": 0.946, "Molière": 1.008}, "formulas'_errors_in_%_of_r²SCAN's_distance": {"ZBL": 1.8, "Kr–C": -4.4, "Molière": 1.7}, "of_the_methods_but_Hartree–Fock": {"spread_in_%_of_r²SCAN's_distance": 0.4, "against_ZBL": "all stop the atoms closer together"}}, {"energy_eV": 1000, "distance_Å": {"r²SCAN": 0.737, "LDA": 0.736, "PBE0": 0.737, "ωB97M-V": 0.738, "Hartree–Fock": 0.739, "MP2": 0.738, "CCSD(T)": 0.738, "ZBL": 0.75, "Kr–C": 0.711, "Molière": 0.771}, "formulas'_errors_in_%_of_r²SCAN's_distance": {"ZBL": 1.7, "Kr–C": -3.6, "Molière": 4.5}, "of_the_methods_but_Hartree–Fock": {"spread_in_%_of_r²SCAN's_distance": 0.3, "against_ZBL": "all stop the atoms closer together"}}, {"energy_eV": 3000, "distance_Å": {"r²SCAN": 0.535, "LDA": 0.534, "PBE0": 0.535, "ωB97M-V": 0.535, "Hartree–Fock": 0.535, "MP2": 0.535, "CCSD(T)": 0.535, "ZBL": 0.549, "Kr–C": 0.523, "Molière": 0.569}, "formulas'_errors_in_%_of_r²SCAN's_distance": {"ZBL": 2.7, "Kr–C": -2.1, "Molière": 6.5}, "of_the_methods_but_Hartree–Fock": {"spread_in_%_of_r²SCAN's_distance": 0.2, "against_ZBL": "all stop the atoms closer together"}}]}, "momentum_transfer_cross_section": {"about": "The classical scattering integral of 1 − cos θ over the impact area, at that energy in the centre-of-mass frame, by our own quadrature. A calculated curve counts only where it's positive, so the pair's attraction is left out. The nuclear stopping is the energy that the moving atom loses to one at rest, integrated over the impact area, and so is that area times half its loss in a head-on collision. It's for the elements' mean masses, and leaves out electronic stopping.", "values": [{"energy_eV": 100, "area_Å²": {"r²SCAN": 5.8, "LDA": 5.72, "PBE0": 5.79, "ωB97M-V": 5.8, "Hartree–Fock": 5.91, "MP2": 5.79, "CCSD(T)": 5.83, "ZBL": 5.9, "Kr–C": 4.96, "Molière": 5.35}, "formulas'_errors_in_%_of_r²SCAN's_area": {"ZBL": 1.8, "Kr–C": -14.5, "Molière": -7.7}, "nuclear_stopping": {"Y on Pb": {"energy_in_the_laboratory_eV": 143, "eV_Å²": {"r²SCAN": 348.0, "ZBL": 355.0}}, "Pb on Y": {"energy_in_the_laboratory_eV": 333, "eV_Å²": {"r²SCAN": 811.0, "ZBL": 826.0}}}}, {"energy_eV": 300, "area_Å²": {"r²SCAN": 3.64, "LDA": 3.62, "PBE0": 3.64, "ωB97M-V": 3.64, "Hartree–Fock": 3.67, "MP2": 3.64, "CCSD(T)": 3.65, "ZBL": 3.73, "Kr–C": 3.27, "Molière": 3.65}, "formulas'_errors_in_%_of_r²SCAN's_area": {"ZBL": 2.5, "Kr–C": -10.3, "Molière": 0.2}, "nuclear_stopping": {"Y on Pb": {"energy_in_the_laboratory_eV": 429, "eV_Å²": {"r²SCAN": 656.0, "ZBL": 673.0}}, "Pb on Y": {"energy_in_the_laboratory_eV": 999, "eV_Å²": {"r²SCAN": 1530.0, "ZBL": 1570.0}}}}, {"energy_eV": 1000, "area_Å²": {"r²SCAN": 2.06, "LDA": 2.05, "PBE0": 2.06, "ωB97M-V": 2.06, "Hartree–Fock": 2.07, "MP2": 2.07, "CCSD(T)": 2.07, "ZBL": 2.13, "Kr–C": 1.91, "Molière": 2.22}, "formulas'_errors_in_%_of_r²SCAN's_area": {"ZBL": 3.2, "Kr–C": -7.6, "Molière": 7.4}, "nuclear_stopping": {"Y on Pb": {"energy_in_the_laboratory_eV": 1429, "eV_Å²": {"r²SCAN": 1240.0, "ZBL": 1280.0}}, "Pb on Y": {"energy_in_the_laboratory_eV": 3331, "eV_Å²": {"r²SCAN": 2890.0, "ZBL": 2980.0}}}}, {"energy_eV": 3000, "area_Å²": {"r²SCAN": 1.13, "LDA": 1.13, "PBE0": 1.13, "ωB97M-V": 1.13, "Hartree–Fock": 1.13, "MP2": 1.13, "CCSD(T)": 1.13, "ZBL": 1.18, "Kr–C": 1.07, "Molière": 1.27}, "formulas'_errors_in_%_of_r²SCAN's_area": {"ZBL": 4.6, "Kr–C": -5.4, "Molière": 12.2}, "nuclear_stopping": {"Y on Pb": {"energy_in_the_laboratory_eV": 4287, "eV_Å²": {"r²SCAN": 2040.0, "ZBL": 2130.0}}, "Pb on Y": {"energy_in_the_laboratory_eV": 9992, "eV_Å²": {"r²SCAN": 4760.0, "ZBL": 4970.0}}}}]}, "electronic_states": {"about": "In r²SCAN. The screening is the energy as a share of the bare nuclei's repulsion. The spin is the excess of electrons with one spin over those with the other, or 2S. Where S² is well over S(S + 1), the determinant mixes several spin states, and its spin needn't be the true ground state's. Other methods' spins are given where their lowest configuration's differs. A dipole is positive if the second atom's end is. The next configuration's energy is over the lowest's, and is given only where one that was run lies within 1 eV. It has to differ in its numbers of σ, π, δ or φ electrons, or of doubly filled orbitals.", "values": [{"distance_Å": 0.35, "screening": 0.082, "electrons": "41 σ, 48 π, 24 δ, 8 φ", "spin": 1, "S²": 0.75, "highest_filled_level_eV": -3.53, "dipole_D": -3.59, "starts_tried": 17}, {"distance_Å": 0.4, "screening": 0.0646, "electrons": "42 σ, 49 π, 23 δ, 7 φ", "S²": 3.78, "highest_filled_level_eV": -2.37, "dipole_D": -3.4, "spin_in_other_methods": {"Hartree–Fock": 5}, "next_configuration_eV": 0.18, "starts_tried": 32}, {"distance_Å": 0.45, "screening": 0.0509, "electrons": "43 σ, 50 π, 22 δ, 6 φ", "spin": 7, "S²": 15.75, "highest_filled_level_eV": -3.05, "dipole_D": -1.11, "next_configuration_eV": 0.29, "starts_tried": 25}, {"distance_Å": 0.5, "screening": 0.0405, "electrons": "43 σ, 50 π, 23 δ, 5 φ", "S²": 4.67, "highest_filled_level_eV": -3.32, "dipole_D": -1.97, "next_configuration_eV": 0.36, "starts_tried": 28}, {"distance_Å": 0.6, "screening": 0.0268, "electrons": "44 σ, 51 π, 22 δ, 4 φ", "S²": 3.77, "highest_filled_level_eV": -3.76, "dipole_D": -5.02, "next_configuration_eV": 0.34, "starts_tried": 25}, {"distance_Å": 0.7, "screening": 0.0184, "electrons": "44 σ, 52 π, 21 δ, 4 φ", "spin": 1, "S²": 0.75, "highest_filled_level_eV": -4.34, "dipole_D": -5.66, "next_configuration_eV": 0.04, "starts_tried": 22}, {"distance_Å": 0.8, "screening": 0.0127, "electrons": "44 σ, 52 π, 21 δ, 4 φ", "spin": 1, "S²": 0.75, "highest_filled_level_eV": -3.95, "dipole_D": -5.24, "next_configuration_eV": 0.59, "starts_tried": 16}, {"distance_Å": 0.9, "screening": 0.00884, "electrons": "44 σ, 52 π, 21 δ, 4 φ", "spin": 1, "S²": 0.75, "highest_filled_level_eV": -3.84, "dipole_D": -5.35, "next_configuration_eV": 0.76, "starts_tried": 15}, {"distance_Å": 1.0, "screening": 0.00625, "electrons": "44 σ, 52 π, 21 δ, 4 φ", "spin": 1, "S²": 0.75, "highest_filled_level_eV": -3.94, "dipole_D": -5.83, "next_configuration_eV": 0.76, "starts_tried": 15}, {"distance_Å": 1.1, "screening": 0.00451, "electrons": "44 σ, 52 π, 21 δ, 4 φ", "spin": 1, "S²": 0.75, "highest_filled_level_eV": -3.99, "dipole_D": -6.39, "next_configuration_eV": 0.74, "starts_tried": 15}, {"distance_Å": 1.2, "screening": 0.0033, "electrons": "44 σ, 52 π, 21 δ, 4 φ", "spin": 1, "S²": 0.75, "highest_filled_level_eV": -3.9, "dipole_D": -6.82, "next_configuration_eV": 0.76, "starts_tried": 15}, {"distance_Å": 1.3, "screening": 0.00243, "electrons": "44 σ, 52 π, 21 δ, 4 φ", "spin": 1, "S²": 0.75, "highest_filled_level_eV": -3.66, "dipole_D": -6.99, "next_configuration_eV": 0.76, "starts_tried": 16}, {"distance_Å": 1.4, "screening": 0.0018, "electrons": "44 σ, 52 π, 21 δ, 4 φ", "spin": 1, "S²": 0.75, "highest_filled_level_eV": -3.34, "dipole_D": -6.92, "next_configuration_eV": 0.31, "starts_tried": 19}, {"distance_Å": 1.5, "screening": 0.00132, "electrons": "45 σ, 52 π, 20 δ, 4 φ", "spin": 1, "S²": 0.75, "highest_filled_level_eV": -3.95, "dipole_D": -2.98, "next_configuration_eV": 0.11, "starts_tried": 19}, {"distance_Å": 1.6, "screening": 0.000958, "electrons": "45 σ, 52 π, 20 δ, 4 φ", "spin": 1, "S²": 0.75, "highest_filled_level_eV": -3.91, "dipole_D": -2.9, "next_configuration_eV": 0.47, "starts_tried": 16}, {"distance_Å": 1.8, "screening": 0.000476, "electrons": "45 σ, 52 π, 20 δ, 4 φ", "spin": 1, "S²": 0.76, "highest_filled_level_eV": -3.89, "dipole_D": -2.51, "next_configuration_eV": 0.98, "starts_tried": 14}, {"distance_Å": 2.0, "screening": 0.000203, "electrons": "45 σ, 52 π, 20 δ, 4 φ", "spin": 1, "S²": 0.77, "highest_filled_level_eV": -3.95, "dipole_D": -2.53, "next_configuration_eV": 0.89, "starts_tried": 15}, {"distance_Å": 2.2, "screening": 5.08e-05, "electrons": "45 σ, 52 π, 20 δ, 4 φ", "spin": 1, "S²": 0.79, "highest_filled_level_eV": -3.92, "dipole_D": -3.53, "next_configuration_eV": 0.38, "starts_tried": 22}, {"distance_Å": 2.4, "screening": -3.19e-05, "electrons": "46 σ, 51 π, 20 δ, 4 φ", "spin": 1, "S²": 1.2, "highest_filled_level_eV": -3.98, "dipole_D": -2.9, "next_configuration_eV": 0.1, "starts_tried": 22}, {"distance_Å": 2.6, "screening": -8.56e-05, "electrons": "46 σ, 51 π, 20 δ, 4 φ", "spin": 1, "S²": 1.15, "highest_filled_level_eV": -3.76, "dipole_D": -3.29, "next_configuration_eV": 0.12, "starts_tried": 18}]}, "convergence_with_the_basis": [{"distance_Å": 0.5, "r²SCAN_eV": {"double_zeta": 3756.3, "triple_zeta": 3728.5, "quadruple_zeta": 3721.5}, "triple_over_quadruple_in_%": 0.2}, {"distance_Å": 1.0, "r²SCAN_eV": {"double_zeta": 291.0, "triple_zeta": 287.7, "quadruple_zeta": 286.5}, "triple_over_quadruple_in_%": 0.4}, {"distance_Å": 1.6, "r²SCAN_eV": {"double_zeta": 27.86, "triple_zeta": 27.58, "quadruple_zeta": 27.39}, "triple_over_quadruple_in_%": 0.7}, {"distance_Å": 2.0, "r²SCAN_eV": {"double_zeta": 4.714, "triple_zeta": 4.678, "quadruple_zeta": 4.624}, "triple_over_quadruple_in_%": 1.2}], "against_VASP": {"about": "How close VASP's PAW files can come. These are other runs than those above: r²SCAN without spin and with Fermi smearing of 0.3 eV, for the pair and its atoms, so that both codes treat spin and occupations alike. The values are free energies. VASP had its PBE-made files, a cubic box of 11 Å and the stated cutoff. Its error is against PySCF with all electrons, and includes those of its frozen cores, its overlapping spheres, its cutoff and its box, and that of PySCF's basis. The box's reached 3.5% in tests with Cs, at 3 eV. VASP's error is given as a percentage only where the all-electron repulsion is over 3 eV. A null is a run that didn't converge or finish, as VASP's may not where its spheres overlap far.", "values": [{"distance_Å": 1.1, "all_electrons_eV": 188.7, "VASP_eV": {"Y_sv and Pb at 400 eV": 75.51, "Y_sv and Pb_d at 400 eV": 136.7, "Y_sv_GW and Pb_sv_GW at 900 eV": 198.3}, "error_in_%": {"Y_sv and Pb at 400 eV": -60.0, "Y_sv and Pb_d at 400 eV": -27.6, "Y_sv_GW and Pb_sv_GW at 900 eV": 5.1}}, {"distance_Å": 1.2, "all_electrons_eV": 126.6, "VASP_eV": {"Y_sv and Pb at 400 eV": 55.7, "Y_sv and Pb_d at 400 eV": 93.49, "Y_sv_GW and Pb_sv_GW at 900 eV": 131.4}, "error_in_%": {"Y_sv and Pb at 400 eV": -56.0, "Y_sv and Pb_d at 400 eV": -26.2, "Y_sv_GW and Pb_sv_GW at 900 eV": 3.8}}, {"distance_Å": 1.3, "all_electrons_eV": 86.2, "VASP_eV": {"Y_sv and Pb at 400 eV": 42.38, "Y_sv and Pb_d at 400 eV": 67.55, "Y_sv_GW and Pb_sv_GW at 900 eV": 88.28}, "error_in_%": {"Y_sv and Pb at 400 eV": -50.8, "Y_sv and Pb_d at 400 eV": -21.6, "Y_sv_GW and Pb_sv_GW at 900 eV": 2.4}}, {"distance_Å": 1.4, "all_electrons_eV": 59.06, "VASP_eV": {"Y_sv and Pb at 400 eV": 33.32, "Y_sv and Pb_d at 400 eV": 49.68, "Y_sv_GW and Pb_sv_GW at 900 eV": 59.92}, "error_in_%": {"Y_sv and Pb at 400 eV": -43.6, "Y_sv and Pb_d at 400 eV": -15.9, "Y_sv_GW and Pb_sv_GW at 900 eV": 1.5}}, {"distance_Å": 1.5, "all_electrons_eV": 40.45, "VASP_eV": {"Y_sv and Pb at 400 eV": 26.57, "Y_sv and Pb_d at 400 eV": 36.18, "Y_sv_GW and Pb_sv_GW at 900 eV": 40.74}, "error_in_%": {"Y_sv and Pb at 400 eV": -34.3, "Y_sv and Pb_d at 400 eV": -10.6, "Y_sv_GW and Pb_sv_GW at 900 eV": 0.7}}, {"distance_Å": 1.6, "all_electrons_eV": 27.53, "VASP_eV": {"Y_sv and Pb at 400 eV": 20.85, "Y_sv and Pb_d at 400 eV": 25.74, "Y_sv_GW and Pb_sv_GW at 900 eV": 27.59}, "error_in_%": {"Y_sv and Pb at 400 eV": -24.3, "Y_sv and Pb_d at 400 eV": -6.5, "Y_sv_GW and Pb_sv_GW at 900 eV": 0.2}}, {"distance_Å": 1.8, "all_electrons_eV": 12.2, "VASP_eV": {"Y_sv and Pb at 400 eV": 11.28, "Y_sv and Pb_d at 400 eV": 11.9, "Y_sv_GW and Pb_sv_GW at 900 eV": 12.18}, "error_in_%": {"Y_sv and Pb at 400 eV": -7.6, "Y_sv and Pb_d at 400 eV": -2.5, "Y_sv_GW and Pb_sv_GW at 900 eV": -0.1}}, {"distance_Å": 2.0, "all_electrons_eV": 4.666, "VASP_eV": {"Y_sv and Pb at 400 eV": 4.827, "Y_sv and Pb_d at 400 eV": 4.653, "Y_sv_GW and Pb_sv_GW at 900 eV": 4.667}, "error_in_%": {"Y_sv and Pb at 400 eV": 3.4, "Y_sv and Pb_d at 400 eV": -0.3, "Y_sv_GW and Pb_sv_GW at 900 eV": 0.0}}, {"distance_Å": 2.2, "all_electrons_eV": 0.936, "VASP_eV": {"Y_sv and Pb at 400 eV": 1.136, "Y_sv and Pb_d at 400 eV": 0.986, "Y_sv_GW and Pb_sv_GW at 900 eV": 0.958}}, {"distance_Å": 2.4, "all_electrons_eV": -0.906, "VASP_eV": {"Y_sv and Pb at 400 eV": -0.785, "Y_sv and Pb_d at 400 eV": -0.852, "Y_sv_GW and Pb_sv_GW at 900 eV": -0.868}}]}, "run_times": ["a free atom's levels in PySCF, in r²SCAN and then Hartree–Fock, to choose its frozen core, 2 runs (1 atoms): 4 to 9 s each on 16 vCPUs (AMD EPYC).", "all-electron runs of a free atom in PySCF: a search of its configurations in r²SCAN, and then LDA, PBE0, ωB97M-V, Hartree–Fock, MP2 and CCSD(T), 2 runs (1 atoms): 93 to 101 s each on 16 vCPUs (AMD EPYC).", "all-electron runs of the pair at each distance in PySCF: a search of its configurations in r²SCAN, and then LDA, PBE0, ωB97M-V, Hartree–Fock, MP2 and CCSD(T) (2 atoms): 15,607 s on 32 vCPUs (AMD EPYC).", "a search of the pair's configurations, in all-electron Hartree–Fock in PySCF (2 atoms): 8,743 s on 32 vCPUs (AMD EPYC).", "all-electron runs of a free atom in PySCF, from each high-spin filling of its s and d orbitals: r²SCAN, LDA, PBE0, ωB97M-V, Hartree–Fock, MP2 and CCSD(T) (1 atoms): 120 s on 16 vCPUs (AMD EPYC).", "all-electron r²SCAN single points without spin in PySCF, of the pair and its atoms (2 atoms): 440 s on 16 vCPUs (AMD EPYC)."]}